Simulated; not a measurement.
{"material": "Re(0001) on Ta₂Si(112) (CuAl₂ structure)", "family": "metal films on silicides and a germanide", "design": {"metal": "Re(0001)", "substrate": "Ta2Si(112)"}, "interface": "Re(0001) on Ta₂Si(112) (CuAl₂ structure)", "metal_structure": "hcp", "model": "A clean film on a clean face, at 0 K. It is strained to a common cell with at least six of its atoms to a layer, and never to a smaller one or a multiple of that, even where the two lattices match, so it usually meets the face at many different sites. The work of adhesion is the work to part them, or twice the metal's surface energy if that is less. The contact angle follows from it by the Young–Dupré equation.", "method": "r²SCAN+rVV10 with PAW at 450 eV, in the DFT code. The learned potential PET-MAD searched for the face's reconstruction and the film's placing, and DFT relaxed the lowest that it found, with the ceramic's lower half held and the film's outer layers rigid. There is no dipole correction. Each material's crystal and surface energy, and an insulator's band edges, were calculated once beforehand, and aren't among this design's timed runs.", "check_against_measurements": {"summary": "No measurement of wetting was found for these crystals, so the values are unchecked. On insulating oxides and halides, the same method's changes were 0.73 J/m² off, against 0.84 for predicting none.", "properties": {}}, "work_of_adhesion_J_per_m2": 4.8, "work_to_part_J_per_m2": 4.8, "work_to_part_before_sides_relax_J_per_m2": 5.22, "work_to_part_by_PET_MAD_J_per_m2": 4.58, "given_back_as_sides_relax_J_per_m2": {"film": 0.23, "ceramic": 0.19}, "contact_angle_degrees": 60, "metal_surface_energy_J_per_m2": 3.21, "ceramic_surface_energy_mean_of_both_faces_J_per_m2": 2.95, "first_layer_above_highest_ceramic_atom_angstrom": 2.04, "first_layer_to_nearest_ceramic_atom": {"Re–Ta": {"least_angstrom": 2.58, "mean_angstrom": 2.73, "film_atoms": 13, "film_atoms_near_the_least": 12, "near_means_within_angstrom": 0.35}, "Re–Si": {"least_angstrom": 2.41, "mean_angstrom": 2.79, "film_atoms": 13, "film_atoms_near_the_least": 8, "near_means_within_angstrom": 0.35}}, "in_the_top_angstrom_of_a_cell_of_the_bare_face": "4 Ta and 2 Si", "area_angstrom2": 87.5, "film_principal_strains": [0.0133, 0.0125], "angle_as_laid_between_film_shortest_in_plane_bond_and_face_shortest_repeat_degrees": 13.9, "k_mesh": [3, 3, 1], "crystals": ["Ta₂Si is indexed in I4/mcm, with a = 6.153 Å, c = 5.041 Å, as DFT relaxed it. It started from the Materials Project's entry mp-2783, which PET-MAD relaxed first."], "structure_relaxed_by_PET_MAD": {"cell_angstrom": [[-8.702, 5.028, 0.0], [-8.702, -5.028, 0.0], [0.0, 0.0, 26.783]], "elements": ["Ta", "Ta", "Ta", "Ta", "Ta", "Ta", "Si", "Si", "Si", "Si", "Ta", "Ta", "Ta", "Ta", "Si", "Si", "Ta", "Ta", "Ta", "Ta", "Si", "Si", "Ta", "Ta", "Ta", "Ta", "Ta", "Ta", "Si", "Si", "Si", "Si", "Ta", "Ta", "Ta", "Ta", "Ta", "Ta", "Si", "Si", "Ta", "Ta", "Ta", "Ta", "Si", "Si", "Ta", "Ta", "Re", "Re", "Re", "Re", "Re", "Re", "Re", "Re", "Re", "Re", "Re", "Re", "Re", "Re", "Re", "Re", "Re", "Re", "Re", "Re", "Re", "Re", "Re", "Re", "Re", "Re", "Re", "Re", "Re", "Re", "Re", "Re", "Re", "Re", "Re", "Re", "Re", "Re", "Re", "Re", "Re", "Re", "Re", "Re", "Re", "Re", "Re", "Re", "Re", "Re", "Re", "Re"], "positions_angstrom": [[-6.525, 0.607, 5.5], [-15.227, 0.607, 5.5], [-9.463, -0.516, 5.949], [-9.463, 4.512, 5.949], [-12.288, -0.515, 5.953], [-3.586, -0.515, 5.953], [-4.317, 1.955, 5.599], [-13.018, 1.955, 5.599], [-8.735, -3.074, 5.601], [-8.735, 1.954, 5.601], [-6.526, 3.147, 6.502], [-6.526, -1.881, 6.502], [-10.878, -3.156, 7.152], [-10.878, 1.872, 7.152], [-8.704, -1.888, 7.974], [-8.704, 3.14, 7.974], [-5.096, 0.658, 7.954], [-13.798, 0.658, 7.954], [-7.957, 0.658, 7.955], [-7.957, -4.37, 7.955], [-13.05, -1.888, 7.974], [-4.348, -1.888, 7.974], [-10.877, -0.586, 8.684], [-2.175, -0.586, 8.684], [-6.525, 3.066, 9.456], [-6.524, -1.953, 9.454], [-9.465, -3.162, 10.149], [-9.475, 1.88, 10.126], [-13.056, -0.669, 10.184], [-4.328, -0.674, 10.151], [-8.711, -0.608, 10.141], [-8.702, 4.402, 10.136], [-3.564, 1.816, 10.099], [-12.273, 1.806, 10.097], [-6.481, 0.639, 10.918], [-15.256, 0.681, 10.892], [-10.849, -0.648, 11.689], [-2.118, -0.66, 11.676], [-8.65, -4.304, 12.587], [-8.557, 0.774, 12.465], [-13.712, -2.108, 12.31], [-5.145, -2.039, 12.228], [-7.92, 3.289, 12.332], [-7.967, -1.815, 12.298], [-4.376, 0.406, 12.474], [-13.243, 0.452, 12.578], [-10.931, -3.111, 12.651], [-10.968, 1.877, 12.557], [-16.673, -0.291, 14.758], [-19.354, 0.414, 14.75], [-21.306, -1.348, 14.53], [-23.483, -3.343, 14.504], [-22.053, 1.339, 14.701], [-24.071, -0.654, 14.501], [-26.153, -2.661, 14.679], [-24.67, 1.94, 14.556], [-26.828, 0.027, 14.578], [-28.842, -1.704, 14.74], [-27.306, 2.891, 14.659], [-29.472, 0.908, 14.738], [-22.822, 4.079, 14.643], [-24.956, -3.728, 16.85], [-18.971, 2.074, 16.85], [-20.979, 0.116, 16.836], [-22.964, -1.819, 16.676], [-21.665, 2.84, 16.855], [-23.638, 0.863, 16.834], [-25.619, -1.04, 16.759], [-24.307, 3.544, 16.84], [-26.298, 1.623, 16.78], [-28.303, -0.249, 16.868], [-18.272, -0.66, 16.882], [-20.28, -2.555, 16.805], [-31.011, 0.531, 16.853], [-16.721, -0.271, 19.058], [-19.398, 0.502, 19.058], [-21.407, -1.432, 19.058], [-23.415, -3.365, 19.058], [-22.076, 1.276, 19.058], [-24.084, -0.658, 19.058], [-26.092, -2.592, 19.058], [-24.753, 2.05, 19.058], [-26.762, 0.116, 19.058], [-28.77, -1.818, 19.058], [-27.431, 2.823, 19.058], [-29.439, 0.889, 19.058], [-22.745, 3.983, 19.058], [-24.977, -3.752, 21.283], [-18.952, 2.049, 21.283], [-20.96, 0.116, 21.283], [-22.968, -1.818, 21.283], [-21.63, 2.823, 21.283], [-23.638, 0.889, 21.283], [-25.646, -1.045, 21.283], [-24.307, 3.597, 21.283], [-26.315, 1.663, 21.283], [-28.323, -0.271, 21.283], [-18.283, -0.658, 21.283], [-20.291, -2.592, 21.283], [-31.001, 0.502, 21.283]]}, "structure_relaxed_by_DFT": {"cell_angstrom": [[-8.702, 5.028, 0.0], [-8.702, -5.028, 0.0], [0.0, 0.0, 26.783]], "elements": ["Ta", "Ta", "Ta", "Ta", "Ta", "Ta", "Si", "Si", "Si", "Si", "Ta", "Ta", "Ta", "Ta", "Si", "Si", "Ta", "Ta", "Ta", "Ta", "Si", "Si", "Ta", "Ta", "Ta", "Ta", "Ta", "Ta", "Si", "Si", "Si", "Si", "Ta", "Ta", "Ta", "Ta", "Ta", "Ta", "Si", "Si", "Ta", "Ta", "Ta", "Ta", "Si", "Si", "Ta", "Ta", "Re", "Re", "Re", "Re", "Re", "Re", "Re", "Re", "Re", "Re", "Re", "Re", "Re", "Re", "Re", "Re", "Re", "Re", "Re", "Re", "Re", "Re", "Re", "Re", "Re", "Re", "Re", "Re", "Re", "Re", "Re", "Re", "Re", "Re", "Re", "Re", "Re", "Re", "Re", "Re", "Re", "Re", "Re", "Re", "Re", "Re", "Re", "Re", "Re", "Re", "Re", "Re"], "positions_angstrom": [[-6.525, 0.607, 5.5], [-15.227, 0.607, 5.5], [-9.463, -0.516, 5.949], [-9.463, 4.512, 5.949], [-12.288, -0.515, 5.953], [-3.586, -0.515, 5.953], [-4.317, 1.955, 5.599], [-13.018, 1.955, 5.599], [-8.735, -3.074, 5.601], [-8.735, 1.954, 5.601], [-6.526, 3.147, 6.502], [-6.526, -1.881, 6.502], [-10.878, -3.156, 7.152], [-10.878, 1.872, 7.152], [-8.704, -1.888, 7.974], [-8.704, 3.14, 7.974], [-5.096, 0.658, 7.954], [-13.798, 0.658, 7.954], [-7.957, 0.658, 7.955], [-7.957, -4.37, 7.955], [-13.05, -1.888, 7.974], [-4.348, -1.888, 7.974], [-10.877, -0.586, 8.684], [-2.175, -0.586, 8.684], [-6.53, 3.096, 9.458], [-6.531, -1.93, 9.452], [-9.426, -3.16, 10.149], [-9.422, 1.889, 10.146], [-13.042, -0.673, 10.194], [-4.335, -0.675, 10.165], [-8.713, -0.605, 10.144], [-8.699, 4.412, 10.142], [-3.596, 1.814, 10.104], [-12.302, 1.809, 10.119], [-6.49, 0.637, 10.901], [-15.239, 0.672, 10.885], [-10.835, -0.606, 11.725], [-2.124, -0.624, 11.703], [-8.648, -4.245, 12.567], [-8.534, 0.773, 12.474], [-13.744, -2.084, 12.298], [-5.14, -2.032, 12.249], [-7.943, 3.319, 12.33], [-7.926, -1.778, 12.291], [-4.393, 0.429, 12.492], [-13.234, 0.468, 12.584], [-10.951, -3.066, 12.601], [-10.944, 1.904, 12.527], [-16.724, -0.242, 14.733], [-19.384, 0.491, 14.724], [-21.36, -1.287, 14.553], [-23.507, -3.292, 14.525], [-22.068, 1.41, 14.711], [-24.102, -0.591, 14.51], [-26.168, -2.612, 14.687], [-24.7, 2.001, 14.537], [-26.872, 0.108, 14.598], [-28.856, -1.662, 14.703], [-27.358, 2.953, 14.668], [-29.484, 0.992, 14.74], [-22.833, 4.12, 14.65], [-24.978, -3.678, 16.792], [-18.99, 2.134, 16.793], [-21.012, 0.18, 16.786], [-22.995, -1.755, 16.656], [-21.682, 2.907, 16.803], [-23.679, 0.94, 16.786], [-25.643, -0.983, 16.726], [-24.343, 3.611, 16.78], [-26.346, 1.704, 16.73], [-28.316, -0.199, 16.819], [-18.308, -0.589, 16.833], [-20.316, -2.504, 16.771], [-31.027, 0.583, 16.784], [-16.746, -0.211, 19.03], [-19.424, 0.562, 19.03], [-21.432, -1.372, 19.03], [-23.44, -3.306, 19.03], [-22.101, 1.336, 19.03], [-24.109, -0.598, 19.03], [-26.118, -2.532, 19.03], [-24.779, 2.109, 19.03], [-26.787, 0.176, 19.03], [-28.795, -1.758, 19.03], [-27.456, 2.883, 19.03], [-29.464, 0.949, 19.03], [-22.771, 4.043, 19.03], [-25.002, -3.692, 21.255], [-18.978, 2.109, 21.255], [-20.986, 0.175, 21.255], [-22.994, -1.758, 21.255], [-21.655, 2.883, 21.255], [-23.663, 0.949, 21.255], [-25.671, -0.985, 21.255], [-24.333, 3.656, 21.255], [-26.341, 1.723, 21.255], [-28.349, -0.211, 21.255], [-18.308, -0.598, 21.255], [-20.316, -2.532, 21.255], [-31.026, 0.562, 21.255]]}, "run_times": ["search of a film's placings with PET-MAD (100 atoms): 61 s on 16 vCPUs (AMD EPYC).", "r²SCAN+rVV10 relaxation of a slab, 5 runs (48 to 100 atoms): 61 to 398 s each on 16 vCPUs (AMD EPYC, Intel Xeon)."]}